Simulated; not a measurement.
{"formula": "C11H14O5", "space_group": "P2_1", "property": "spin–orbit splittings at the band edges", "method": {"name": "r²SCAN with spin–orbit coupling", "program": "dft", "known_error": "In our tests on 11 semiconductors with no atom heavier than tellurium, r²SCAN's split-off energies were typically 5% under the measured ones (in Carrier and Wei, arXiv:cond-mat/0403409), while its gaps are usually too narrow, and its spin splittings have had only one test against measurement (Sakano et al., arXiv:1205.3005)."}, "notes": ["The bands, and so the gap, were made self-consistent with spin–orbit coupling, with no atom moved.", "Coordinates of k are in the reciprocal axes of the conventional cell.", "The remaining notes are on the crystal's structure and ground state.", "In a crystal of molecules, the gap in r²SCAN+rVV10 was typically 35 to 45% narrower than by G₀W₀ in our tests."], "structure": {"cell": {"a": 7.401, "b": 5.552, "c": 12.614, "beta": 100.74}, "sites": [["C", "2a", 0.1277, 0, 0.2279], ["C", "2a", 0.1544, 0.9768, 0.1221], ["C", "2a", 0.1667, 0.2236, 0.4057], ["C", "2a", 0.1886, 0.2022, 0.2897], ["C", "2a", 0.2259, 0.9384, 0.9138], ["C", "2a", 0.2471, 0.1578, 0.0769], ["C", "2a", 0.2766, 0.3849, 0.2424], ["C", "2a", 0.3007, 0.1295, 0.5978], ["C", "2a", 0.3075, 0.0675, 0.4812], ["C", "2a", 0.3065, 0.3635, 0.1375], ["C", "2a", 0.371, 0.4199, 0.7347], ["H", "2a", 0.1008, 0.7498, 0.6174], ["H", "2a", 0.0594, 0.8561, 0.2632], ["H", "2a", 0.0768, 0.9156, 0.9029], ["H", "2a", 0.1047, 0.8174, 0.0766], ["H", "2a", 0.1535, 0.7838, 0.4744], ["H", "2a", 0.1896, 0.4111, 0.4314], ["H", "2a", 0.2644, 0.9659, 0.8358], ["H", "2a", 0.2325, 0.4139, 0.752], ["H", "2a", 0.2943, 0.7777, 0.9526], ["H", "2a", 0.3212, 0.5462, 0.2887], ["H", "2a", 0.3762, 0.5034, 0.1006], ["H", "2a", 0.4239, 0.6026, 0.7397], ["H", "2a", 0.4458, 0.1097, 0.4679], ["H", "2a", 0.4612, 0.3025, 0.7902], ["O", "2a", -0.0081, 0.1413, 0.4229], ["O", "2a", 0.2399, -0.0024, 0.66], ["O", "2a", 0.2762, 0.821, 0.4616], ["O", "2a", 0.2844, 0.1492, 0.9757], ["O", "2a", 0.3697, 0.3449, 0.6249]], "relaxed_in": "r²SCAN+rVV10", "starting_structure": "a measured one from the Crystallography Open Database"}, "values": {"r²SCAN_gap_without_the_coupling_eV": 3.83, "r²SCAN_gap_with_the_coupling_eV": 3.83, "valence_top_at": "zone-boundary point k = (0.5, 0, −0.5)", "conduction_bottom_at": "zone-boundary point k = (0.5, 0, −0.5)", "valence_spin_splitting_meV": 0, "valence_spin_splitting_coefficient_α_eV_Å": "under 0.05", "conduction_spin_splitting_meV": 0, "conduction_spin_splitting_coefficient_α_eV_Å": "under 0.05"}, "ground_state": {"method": "r²SCAN+rVV10", "program": "dft", "energy_above_hull_meV_per_atom": 210, "magnetic_order": "none"}, "notes_on_the_results": {"notes": ["Without the coupling, neither edge is a threefold level that lies clear of the other bands, so no split-off energy is given.", "Spins at the valence edge: the band's two branches lie within 1 meV of each other. Near the zone-boundary point k = (0.5, 0, −0.5) they have no splitting that is linear in k, or one with a coefficient under 0.05 eV Å.", "Spins at the conduction edge: the band's two branches lie within 1 meV of each other. Near the zone-boundary point k = (0.5, 0, −0.5) they have no splitting that is linear in k, or one with a coefficient under 0.05 eV Å.", "The remaining notes are on the crystal's structure and ground state.", "Its volume ends 8% smaller than in the measured structure from which it began. The calculation leaves out thermal and zero-point expansion."]}, "run_times": {"this_property": ["r²SCAN single point, 2 runs (60 atoms): 5 s (18 k-points) and 16 s (80 k-points) on 16 vCPUs (AMD EPYC).", "r²SCAN single point with band energies, 2 runs (60 atoms, 18 k-points): 34 s (bands at 33 k-points) and 43 s (bands at 73 k-points) on 16 vCPUs (Intel Xeon).", "r²SCAN+SOC single point with band energies (60 atoms, 18 k-points, with a search for the band edges over many further k-points): 80 s on 16 vCPUs (AMD EPYC).", "Together these used 47 vCPU-minutes."]}}